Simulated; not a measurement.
{"formula": "Ni4Pt4Cu", "space_group": "I4/mmm", "property": "magnetocrystalline anisotropy and orbital moments", "method": {"name": "r²SCAN with spin–orbit coupling, in the projected form, by second variation, summed by tetrahedra, without the spins' canting", "program": "dft", "known_error": "On 20 ferromagnetic metals in our tests, given their measured structures and orders, it had the measured easy direction for 16 and the anisotropy constant within a factor of two for 10, but another order can reverse its sign. r²SCAN has no unique form for spins that can tilt. On 60 random magnets with small cells, in the DFT code but with smearing, older PAW data and coarser k-meshes, the spin–orbit part in its multicollinear form, which we trust less, differed from the projected form's by a median of 21%, and had the other sign for 6."}, "notes": ["With so heavy an element, second variation can be a third off a self-consistent result.", "The anisotropy is for 0 K, and includes the dipolar energy. We haven't tested the orbital moments against measurements.", "The remaining notes are on the crystal's structure and ground state.", "r²SCAN can give a metal moments that are too large, or that the real one lacks, and can choose the wrong order."], "structure": {"cell": {"a": 7.97, "c": 3.706}, "sites": [["Ni", "8i", 0.3433, 0, 0], ["Pt", "8h", 0.3323, 0.3323, 0], ["Cu", "2a", 0, 0, 0]], "relaxed_in": "r²SCAN", "starting_structure": "a calculated one from the Alexandria database"}, "values": {"anisotropy_constant_MJ_per_m3": -7.36, "anisotropy_energy_meV_per_magnetic_atom": -1.4, "easy_plane_at_right_angles_to": "c", "direction_is_clear_of_the_k_point_error": true, "field_that_turns_it_out_of_the_plane_T": 39, "spin_magnetisation_T": 0.48, "orbital_moments_μB": {"spins along c": {"Ni": 0.026, "Pt": 0.082, "Cu": -0.004}, "spins along a": {"Ni": 0.028, "Pt": 0.101, "Cu": -0.006}}}, "ground_state": {"method": "r²SCAN", "program": "dft", "energy_above_hull_meV_per_atom": 79, "magnetic_order": "ferromagnetic"}, "notes_on_the_results": {"notes": ["Spin–orbit coupling is added to the collinear state by second variation. In r²SCAN the spin moments within atomic spheres are Ni 0.95, Pt 0.33, Cu 0.08 μB. The magnetic atoms are taken to be those of Ni.", "The spins lie in the plane at right angles to c. Along c they cost 1.35 meV per magnetic atom more, so K = −7.36 MJ/m³, to within about 0.45 from the k-points and how they are summed.", "In meV per magnetic atom, the energy along a less that along c is made of −1.19 from spin–orbit coupling in second variation with smearing, −0.16 from removing the smearing and +0.00 from the dipolar fields between the atoms (without a sample's shape). Half the change in each element's spin–orbit energy is Ni +0.25, Pt −1.22, Cu +0.00. That splits what two elements cause together equally between them, and would add up to the first part if second order were exact.", "Orbital moments are means over a site's atoms, projected on orthogonalised (Löwdin) atomic orbitals, in second variation, and positive where parallel to the atom's spin.", "As a magnet it has no easy axis, and so no magnetic hardness.", "The dipolar part is summed over the spin density of the run without spin–orbit coupling. It leaves out each atom's field on itself, taking an atom to be all the points that lie nearest to it.", "In its projected form, r²SCAN sees the spin density only along the direction that is being tested, so a tilt of the spins away from that direction has no exchange field. Symmetry lets the spins cant when they lie along some of these directions. The projected form leaves out the energy of that canting, which can exceed the whole anisotropy, and reverse its sign.", "The finest k-mesh has 9,720 points. The directions' energies are summed on it by tetrahedra, which have no smearing but converge more slowly with the k-mesh. The density, the spin and orbital moments and the elements' shares have a Gaussian smearing of 0.1 eV. The PAW data and the cutoff, of 627 eV, are the defaults of the DFT code."]}, "run_times": {"this_property": ["r²SCAN single point (9 atoms, 360 k-points, spin-polarised): 69 s on 4 vCPUs (Intel Xeon).", "NumPy and SciPy, dipolar sum over the spin density: 10 s on 4 vCPUs (Intel Xeon).", "r²SCAN single point with force-theorem magnetic anisotropy, continued from the converged state, 2 runs (9 atoms, 360 k-points, spin-polarised): 7.7 min (2,880-point k-mesh for the non-self-consistent bands) and 18 min (9,720-point k-mesh for the non-self-consistent bands) on 4 vCPUs (Intel Xeon).", "Together these used 1.8 vCPU-hours."]}}